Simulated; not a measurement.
{"formula": "HfZr2Ni2Pd2As4", "space_group": "Pm", "property": "plasma frequency and Fermi velocity", "method": {"name": "r²SCAN", "program": "The DFT code and BoltzTraP2 26.3.1", "known_error": "In our tests on 28 metals, its plasma frequencies missed the measured ones by 13% in the median and were mostly too high, most of all in the magnets Fe and FeSn, at 1.7 and 2.6 times the measured."}, "notes": ["BoltzTraP2 interpolated the bands from 2178 irreducible k-points. The sums over the Fermi surface are at 300 K, without spin–orbit coupling. The plasma frequency is Drude's, unscreened. All electrons are taken to have one mean free path λ, which isn't calculated. Correlations that make electrons heavier are left out."], "caution": "Some of these results are doubtful; see the notes after them.", "values": {"plasma_frequency_eV": 1.05, "rms_fermi_velocity_1e5_m_per_s": 2.58, "resistivity_times_mean_free_path_1e-16_ohm_m2": 125, "lowest_plasma_frequency_eV": 0.87, "highest_plasma_frequency_eV": 1.19, "resistivity_times_mean_free_path_along_best_axis_1e-16_ohm_m2": 101, "resistivity_times_mean_free_path_along_worst_axis_1e-16_ohm_m2": 169}, "structure": {"cell": {"a": 6.55, "b": 3.848, "c": 7.519, "beta": 91.09}, "sites": [["Hf", "1a", 0, 0, 0], ["Zr", "1b", 0.0624, 0.5, 0.3763], ["Zr", "1b", 0.5583, 0.5, 0.5008], ["Ni", "1a", 0.3743, 0, 0.247], ["Ni", "1a", 0.8999, 0, 0.6312], ["Pd", "1b", 0.1643, 0.5, 0.7561], ["Pd", "1b", 0.6821, 0.5, 0.1149], ["As", "1a", 0.2806, 0, 0.5615], ["As", "1a", 0.7703, 0, 0.3227], ["As", "1b", 0.2915, 0.5, 0.0751], ["As", "1b", 0.7718, 0.5, 0.7967]], "relaxed_in": "r²SCAN", "starting_structure": "a calculated one from the Open Quantum Materials Database"}, "ground_state": {"method": "r²SCAN", "program": "dft", "energy_above_hull_meV_per_atom": 36, "magnetic_order": "none"}, "notes_on_the_results": {"notes": ["The plasma frequency is 1.19 eV along b, 1.05 at 23° from the normal to the bc plane and 0.87 at 18° from [10−1], with a root mean square of 1.05. On their own k-mesh, these sums have 0.11 states per eV and atom at the Fermi level.", "The resistivity times λ is 101 × 10⁻¹⁶ Ω m² along b, 124 at 23° from [101] and 169 at 15° from [10−1], with a harmonic mean of 125.", "In this method it has few carriers, whose number rests on a slight overlap of the bands, so these figures are only rough."]}, "run_times": {"this_property": ["r²SCAN single point with band energies, 8 runs (11 atoms, 240 k-points): from 43 s (bands at 110 k-points) to 2.0 min (bands at 774 k-points) on 16 vCPUs, summing to 8.7 min.", "BoltzTraP2, band interpolation and Boltzmann transport, 4 runs (11 atoms, 4 bands): from 2 s (110 irreducible k-points) to 19 s (2,178 irreducible k-points) on 4 vCPUs (AMD EPYC), summing to 26 s.", "Together these used 2.4 vCPU-hours."]}}